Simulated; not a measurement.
{"formula": "KNa2BiBr6", "space_group": "R3", "property": "electric field gradients and quadrupole couplings", "method": {"name": "r²SCAN+rVV10", "program": "dft", "known_error": "In our tests on 74 crystals, 83 quadrupole couplings of various elements lay typically 10% from the measured ones, and within 25% four times in five, though small ones can be far off."}, "notes": ["The gradients are for atoms at rest. Vzz is the tensor's principal value of largest size. A coupling is the size of eQVzz/h, for the isotope's tabulated quadrupole moment Q (Stone, IAEA, INDC(NDS)-0833, 2021, and for Bi arXiv:2503.19488). A site's number counts its element's sites in the structure's order. The gradients are calculated with harder PAW data than usual, which can change the gradients at elements other than Bi by about a tenth.", "Spin–orbit coupling is left out, which can move the gradients at and beside Bi. In our tests it moved some heavy elements' by next to nothing, and Bi's in Bi₂Se₃ by over half.", "The remaining notes are on the crystal's structure and ground state.", "Without spin–orbit coupling, the gap in r²SCAN+rVV10 of a compound of Pb, Bi or Po can be far wider than the real one, as it is in PbTe and Bi₂Te₃.", "With spin–orbit coupling a gap in r²SCAN+rVV10 is usually too narrow, so it needn't be nearer the real one than the gap without."], "structure": {"cell": {"a": 7.488, "c": 20.252}, "sites": [["K", "3a", 0, 0, 0], ["Na", "3a", 0, 0, 0.1962], ["Na", "3a", 0, 0, 0.7116], ["Bi", "3a", 0, 0, 0.5185], ["Br", "9b", 0.0064, 0.3456, 0.7789], ["Br", "9b", 0.0685, 0.717, 0.2751]], "relaxed_in": "r²SCAN+rVV10", "starting_structure": "a calculated one from the Alexandria database"}, "values": {"sites": {"K": {"Vzz_1e21_V_per_m2": 0.61, "asymmetry": 0.0, "isotope": "39K", "quadrupole_coupling_size_MHz": 0.884, "highest_NQR_line_MHz": 0.442}, "Na1": {"Vzz_1e21_V_per_m2": 0.116, "asymmetry": 0.0, "isotope": "23Na", "quadrupole_coupling_size_MHz": 0.292, "highest_NQR_line_MHz": 0.146}, "Na2": {"Vzz_1e21_V_per_m2": 0.063, "asymmetry": 0.0, "isotope": "23Na", "quadrupole_coupling_size_MHz": 0.158, "highest_NQR_line_MHz": 0.079}, "Bi": {"Vzz_1e21_V_per_m2": -1.9, "asymmetry": 0.0, "Vzz_axis": "along c", "isotope": "209Bi", "quadrupole_coupling_size_MHz": 19.4, "highest_NQR_line_MHz": 3.23}, "Br1": {"Vzz_1e21_V_per_m2": 19.9, "asymmetry": 0.31, "isotope": "79Br", "quadrupole_coupling_size_MHz": 149, "highest_NQR_line_MHz": 75.6}, "Br2": {"Vzz_1e21_V_per_m2": 21.4, "asymmetry": 0.27, "isotope": "79Br", "quadrupole_coupling_size_MHz": 160, "highest_NQR_line_MHz": 81.0}}}, "ground_state": {"method": "r²SCAN+rVV10", "program": "dft", "energy_above_hull_meV_per_atom": 27, "magnetic_order": "none"}, "notes_on_the_results": {"notes": ["By Löwdin's projections, Bi's p orbital along the axis of Vzz holds 0.66 electrons, and the two across it 0.66 each on average. These counts move charge from anions to cations, so they compare only between sites with like neighbours, and to about 0.03 electron. In our tests an imbalance of under 0.2 electron followed the gradient poorly."]}, "run_times": {"this_property": ["r²SCAN+rVV10 single point with electric field gradients (10 atoms, 5×5×5 k-mesh, 800 eV cutoff): 94 s on 4 vCPUs (Intel Xeon).", "r²SCAN+rVV10 single point (10 atoms, 5×5×5 k-mesh): 27 s on 4 vCPUs (AMD EPYC).", "Together these used 8.1 vCPU-minutes."]}}